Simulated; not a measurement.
{"formula": "C2H6O2N4", "space_group": "P2_1/c", "property": "effective masses", "method": {"name": "r²SCAN+rVV10 without spin–orbit coupling or phonons, as the bare bands' conductivity masses, averaged over each edge's carriers at 300 K", "program": "The DFT code and BoltzTraP2 26.3.1"}, "notes": ["A carrier's mass is the harmonic mean over directions.", "The distance to the next band is the least at one k-point, among the states within 0.1 eV of the edge.", "Coordinates of k are in the reciprocal axes of the conventional cell.", "The remaining notes are on the crystal's structure and ground state.", "In a crystal of molecules, the gap in r²SCAN+rVV10 was typically 35 to 45% narrower than by G₀W₀ in our tests."], "caution": "Some of these results are doubtful; see the notes after them.", "values": {"electron_mass_mₑ": 2.5, "electron_masses_by_direction_mₑ": {"at 3° from the normal to the bc plane": 1.1, "along b": 4.3, "at 3° from c": 11}, "electron_density_of_states_mass_mₑ": 3.2, "effective_density_of_conduction_states_at_300_K_per_cm3": 1.4e+20, "conduction_bottom_at": "Γ", "distance_to_the_next_conduction_band_eV": 0.0, "hole_mass_mₑ": 6.5, "hole_masses_by_direction_mₑ": {"at 8° from [101]": 4.0, "along b": 6.1, "at 25° from a": 20}, "hole_density_of_states_mass_mₑ": 13, "effective_density_of_valence_states_at_300_K_per_cm3": 1.2e+21, "valence_top_at": "near k = (0.22, 0.06, −0.29)", "distance_to_the_next_valence_band_eV": 0.0}, "structure": {"cell": {"a": 3.583, "b": 11.352, "c": 5.366, "beta": 91.02}, "sites": [["C", "4e", 0.0466, 0.058, 0.066], ["H", "4e", 0.1729, 0.1859, 0.4763], ["H", "4e", 0.3381, 0.5403, 0.8279], ["H", "4e", 0.4549, 0.6904, 0.1937], ["O", "4e", 0.0692, 0.6535, 0.5129], ["N", "4e", 0.2579, 0.0423, 0.27], ["N", "4e", 0.3923, 0.1362, 0.4172]], "relaxed_in": "r²SCAN+rVV10", "starting_structure": "a measured one from the Crystallography Open Database"}, "ground_state": {"method": "r²SCAN+rVV10", "program": "dft", "energy_above_hull_meV_per_atom": 226, "magnetic_order": "none"}, "notes_on_the_results": {"notes": ["HSE06 puts the valence top near k = (0.17, 0, −0.25), so the holes' masses may differ from these.", "The remaining notes are on the crystal's structure and ground state.", "Its volume ends 11% smaller than in the measured structure from which it began. The calculation leaves out thermal and zero-point expansion."], "on_the_method": {"known_error": "We have no test on crystals of molecules or on bands as narrow as its holes', whose masses depend strongly on the functional, and whose real carriers often hop as small polarons."}}, "run_times": {"this_property": ["r²SCAN+rVV10 single point with band energies, 5 runs (28 atoms, 42 k-points): from 11 s (bands at 84 k-points) to 23 s (bands at 320 k-points) on 16 vCPUs (Intel Xeon), summing to 80 s.", "r²SCAN+rVV10 single point with band energies (28 atoms, 42 k-points, bands at 1 k-point): 11 s on 4 vCPUs (Intel Xeon).", "BoltzTraP2, band interpolation and Boltzmann transport (28 atoms, 6 bands, 590 irreducible k-points): 7 s on 4 vCPUs (AMD EPYC).", "Together these used 23 vCPU-minutes."]}}